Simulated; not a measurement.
{"formula": "Ba2TeSe2", "space_group": "I4/mmm", "property": "point defect", "of": {"defect": "Te vacancy"}, "method": {"name": "HSE06 supercell at one k-point, with the atoms held where r²SCAN+rVV10 left them after a search in PBEsol, and corrected for its size", "program": "VASP 6.6.1, with our DFT code for the band gap and the permittivities, and pydefect 0.10.1 for the correction", "known_error": "Seven anion vacancies' levels were 0.5 eV from measured ones on average."}, "notes": ["Charges from +2 to −2 were calculated, in a supercell of 50 atoms whose images lie 11.0 Å apart. There, at one mean-value k-point, away from Γ, VASP relaxed 15 defect structures with PBEsol, and then, with r²SCAN+rVV10, the best at each charge that the defect held. A relaxation stops, often at its first step in the second functional, once it is predicted to gain under 4 meV more in the first or 8 meV in the second, and that gain is counted. One that runs out of steps may have up to 50 meV left. The size correction (after Kumagai and Oba) uses a static permittivity of 12 to 27 by axis.", "Only the nearest neighbours are listed, so longer bonds may be left out.", "The remaining notes are on the crystal's structure and ground state.", "The gap in r²SCAN+rVV10 is typically 20 to 30% too narrow, by our tests."], "caution": "Some of these results are doubtful; see the notes after them.", "values": {"host_band_gap_eV": 1.97, "stable_charges": [2, 0], "transition_levels": [{"charges": "+2/0", "above_valence_band_eV": 0.06, "below_conduction_band_eV": 1.91}]}, "structure": {"cell": {"a": 4.527, "c": 16.624}, "sites": [["Ba", "4e", 0, 0, 0.3676], ["Te", "2a", 0, 0, 0], ["Se", "4e", 0, 0, 0.1709]], "relaxed_in": "r²SCAN+rVV10", "starting_structure": "a calculated one from the Alexandria database"}, "ground_state": {"method": "r²SCAN+rVV10", "program": "our DFT code", "energy_above_hull_meV_per_atom": 30, "magnetic_order": "none"}, "notes_on_the_results": {"notes": ["VASP then ran HSE06 on three of the defect's structures and on the perfect cell, with the atoms held. Those are the states that were stable in r²SCAN or might become so, and the hybrid hasn't tested any other charge. The valence-band top is the perfect cell's highest level, moved by r²SCAN's step from its k-point to the true top, and the gap of 2.0 eV is HSE06's by our DFT code. These values leave out spin–orbit coupling, which narrows the ground state's gap by 0.09 eV.", "As the Fermi level rises through the gap, the defect's charge goes from +2 to 0. (+2/0) lies 0.06 eV above the valence-band top and 1.91 eV below the conduction-band bottom. It takes more than one electron at once (negative U), and there the charge +1 lies 0.50 eV higher. No negative state was found to be stable in the gap.", "Counting from the valence-band top, the study from r²SCAN+rVV10's energies, in the same gap, has no level in the gap.", "At a charge of 0, its 2 nearest Se (at first 2.84 Å away) move about 0.25 Å inwards. At a charge of +2, one Se atom nearby moves 1.6 Å towards the site, and then has 1 Se at 2.41 Å, while one other Se atom moves 1.6 Å towards the site.", "That near the valence-band top, and at so high a charge, (+2/0) may not lie in the gap at all, given the error of the correction for the cell's size."]}, "run_times": {"this_property": ["Our DFT code, r²SCAN single point, 2 runs (5 atoms): 6 s (75 k-points) and 6 s (243 k-points) on 4 vCPUs (AMD EPYC).", "Our DFT code, r²SCAN single point with band energies, 3 runs (5 atoms, 75 k-points): from 7 s (bands at 16 k-points) to 11 s (bands at 56 k-points) on 4 vCPUs (AMD EPYC), summing to 25 s.", "Our DFT code, HSE06 single point with band energies (5 atoms, 75 k-points, bands at 5 k-points): 60 s on 16 vCPUs (Intel Xeon).", "Our DFT code, r²SCAN single point with band energies (5 atoms, 147 k-points, bands at 4 k-points): 6 s on 4 vCPUs (Intel Xeon).", "Our DFT code, r²SCAN DFPT Γ-point phonons, permittivity and Born charges with their ground state (5 atoms, 100 k-points, 600-point k-mesh for the density and further k-points of its own for the field's response): 98 s on 4 vCPUs (Intel Xeon).", "pydefect, finite-size charge corrections, 15 runs: 2 to 4 s each on 4 vCPUs (AMD EPYC), summing to 42 s.", "Its runs, timed or not, include those on the perfect crystal, and the semilocal search for the defect's structures."]}}